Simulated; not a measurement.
{"material": "amorphous Al₂₉Si₂₇B₂₃Ca₂₁ oxide", "family": "silicate glasses and oxynitrides", "design": {"base": "Si", "second": "Al", "second_percent": 29, "third": "Ca", "third_percent": 21, "fourth": "B", "fourth_percent": 23, "nitrogen": 0}, "nominal_atomic_percent": {"Al": 11.46, "B": 9.09, "Ca": 8.3, "O": 60.47, "Si": 10.67}, "method": "One cell of this glass, which learned potentials quenched from the melt and DFT then relaxed. One cell's values scatter about the glass's. Springs kept the hot anions from pairing. So fast a quench leaves more disorder than a real glass has, and the composition may really crystallise or unmix. VASP then calculated the cells in r²SCAN+rVV10 at one k-point, without spin. A cell counts as relaxed if no force is over 0.15 eV/Å. A learned potential proposes how the ions follow a strain or a field, and directions in which it slides are pinned. That can leave one cell's modulus a fifth too high. The moduli are Voigt's averages, an upper bound. Neighbours are counted within 1.32 times the cation's usual distance to its three nearest anions, and their means are over the cations. The mean bond length averages each kind of bond's median. The formation energy is from the elements' crystals and molecules, whose runs had their own cutoff and k-meshes, with no correction. The electrons' responses are plain r²SCAN's. The spectrum is of independent electrons on a finer mesh, with the empty bands raised by HSE06's shift. Tauc's line is fitted where α is 30,000 to 200,000 per cm, and no gap is given where it ends well below the cells' lowest transitions. The index is at 633 nm, from ε∞ in a finite field, with that spectrum's dispersion.", "check_against_measurements": {"summary": "Against measurements on dense films and bulk glasses of oxides and oxynitrides, this method's mean error, and its root-mean-square error in a change, were: density 1% low and 5% (45 cases); Young's modulus 18% low and 21% (29 cases); index 1% high and 3% (34 cases); dielectric constant κ 3% low and 37% (76 cases); Tauc gap 13% low and 23% (31 cases, and 1 with no value). Over amorphous materials of all sorts, they were 1% high and 2% for 50 bond lengths, and 1% high and 13% for 53 coordination numbers. No formation energy or thermal conductivity was compared.", "properties": {"density": {"bar": "met", "least_change_taken_as_resolved": "12%"}, "Young's modulus": {"bar": "missed, with an error in a change of 21% (23% among films), against a bar of 11% and 64% for predicting no change", "least_change_taken_as_resolved": "26%"}, "refractive index": {"bar": "missed, with an error in a change of 4.1% among films, against a bar of 3.5% and 19% for predicting no change", "least_change_taken_as_resolved": "7%"}, "dielectric constant κ": {"bar": "missed, with an error in a change of 37% (45% among films), against a bar of 15% and 90% for predicting no change", "least_change_taken_as_resolved": "45%"}, "Tauc gap": {"bar": "missed, with an error in a change of 23%, against a bar of 9% and 39% for predicting no change", "least_change_taken_as_resolved": "26%"}, "mean bond length": {"bar": "missed, with an error in a change of 2.7% among films, against a bar of 2% and 22% for predicting no change", "least_change_taken_as_resolved": "4%"}, "mean coordination number": {"bar": "missed, with an error in a change of 13% (15% among films), against a bar of 10% and 69% for predicting no change", "least_change_taken_as_resolved": "17%"}}}, "atoms_in_the_cell": {"Al": 11, "B": 9, "Ca": 8, "O": 58, "Si": 10}, "density_g_per_cm3": 2.427, "youngs_modulus_gpa": 58.817, "mean_coordination": 4.158, "mean_bond_length_angstrom": 1.851, "formation_energy_ev_per_atom": -3.049, "static_dielectric_constant": 6.229, "refractive_index": 1.548, "tauc_gap_ev": 6.476, "bulk_modulus_gpa": 41.145, "shear_modulus_gpa": 23.308, "electronic_dielectric_constant": 2.364, "hse06_gap_between_levels_at_gamma_ev": 5.519, "failures": [], "structure_from_the_learned_potential": {"cubic_cell_side_angstrom": 10.987, "positions_angstrom": {"Al": [[7.573, 7.63, 4.326], [1.525, 8.688, 10.732], [1.542, 0.342, 1.766], [3.351, 9.053, 8.583], [7.049, 8.978, 7.024], [5.778, 4.969, 3.748], [10.602, 10.465, 6.929], [1.577, 3.189, 5.626], [8.143, 10.648, 4.752], [5.091, 4.717, 9.33], [10.073, 4.221, 0.141]], "B": [[5.047, 7.155, 8.056], [4.834, 10.314, 10.932], [2.902, 3.265, 8.324], [4.132, 8.274, 1.041], [1.437, 7.107, 2.856], [2.427, 10.555, 6.493], [1.606, 3.104, 0.982], [8.791, 2.049, 1.792], [9.954, 0.392, 3.058]], "Ca": [[1.212, 0.508, 9.49], [0.174, 4.462, 7.906], [2.548, 5.672, 10.931], [9.101, 2.567, 5.436], [8.206, 5.75, 8.317], [0.09, 9.077, 4.146], [4.226, 7.542, 4.243], [4.856, 0.899, 8.442]], "O": [[5.99, 3.348, 4.294], [9.902, 10.972, 8.468], [7.627, 1.315, 1.602], [3.409, 4.257, 9.19], [7.28, 1.155, 4.78], [7.529, 8.092, 2.679], [4.013, 5.216, 3.634], [8.131, 1.88, 7.746], [0.283, 0.104, 2.973], [2.91, 1.964, 8.725], [2.985, 0.265, 2.705], [2.032, 7.762, 3.85], [1.617, 4.437, 4.385], [7.194, 10.468, 7.938], [8.382, 7.924, 7.387], [1.266, 0.036, 7.022], [10.972, 3.025, 6.255], [6.255, 6.484, 4.585], [3.032, 7.946, 0.354], [4.728, 0.88, 4.59], [7.396, 9.796, 0.648], [6.915, 7.188, 0.316], [4.698, 9.52, 1.045], [8.028, 0.801, 10.075], [5.555, 8.163, 7.276], [9.862, 5.611, 1.172], [1.222, 10.181, 0.521], [3.778, 7.356, 8.531], [9.341, 8.173, 0.686], [7.192, 9.218, 5.243], [9.513, 0.118, 5.751], [4.968, 5.422, 10.94], [1.93, 5.97, 2.246], [9.527, 1.722, 2.957], [4.757, 7.296, 1.813], [10.187, 6.175, 7.086], [5.767, 2.189, 6.647], [1.431, 1.782, 0.765], [2.373, 1.921, 4.795], [0.23, 7.607, 2.368], [4.332, 10.019, 9.718], [6.422, 5.211, 2.147], [9.257, 2.916, 0.93], [7.709, 4.143, 6.741], [10.77, 8.773, 6.469], [0.913, 3.997, 0.196], [2.579, 10.347, 5.124], [0.613, 7.179, 10.816], [6.133, 3.36, 8.889], [1.723, 9.235, 9.113], [9.087, 10.352, 3.294], [9.233, 7.455, 4.89], [3.504, 10.245, 7.282], [5.584, 0.499, 0.013], [9.639, 4.521, 9.499], [5.765, 6.027, 8.353], [2.543, 3.576, 1.923], [2.367, 3.727, 7.154]], "Si": [[6.945, 3.006, 7.522], [5.835, 6.21, 1.073], [10.461, 7.052, 0.985], [7.799, 8.319, 1.138], [3.148, 0.662, 4.239], [7.186, 0.373, 0.385], [9.699, 7.538, 6.465], [5.884, 1.924, 4.994], [8.353, 0.471, 8.533], [2.551, 4.704, 3.138]]}}, "structure_relaxed_by_dft": {"cubic_cell_side_angstrom": 10.959, "positions_angstrom": {"Al": [[7.554, 7.611, 4.32], [1.512, 8.665, 10.678], [1.534, 0.338, 1.743], [3.356, 9.016, 8.542], [7.022, 8.954, 7.02], [5.757, 4.958, 3.753], [10.585, 10.445, 6.911], [1.576, 3.17, 5.61], [8.121, 10.621, 4.741], [5.079, 4.689, 9.327], [10.046, 4.218, 0.134]], "B": [[5.024, 7.117, 8.055], [4.816, 10.283, 10.903], [2.918, 3.238, 8.293], [4.107, 8.256, 1.051], [1.427, 7.091, 2.844], [2.426, 10.528, 6.468], [1.603, 3.097, 0.957], [8.759, 2.062, 1.795], [9.925, 0.404, 3.052]], "Ca": [[1.216, 0.521, 9.45], [0.245, 4.476, 7.923], [2.548, 5.662, 10.889], [9.096, 2.584, 5.43], [8.196, 5.725, 8.293], [0.098, 9.062, 4.139], [4.197, 7.52, 4.266], [4.868, 0.874, 8.426]], "O": [[5.951, 3.335, 4.288], [9.882, 10.948, 8.448], [7.586, 1.333, 1.613], [3.397, 4.238, 9.167], [7.268, 1.156, 4.786], [7.527, 8.072, 2.675], [3.994, 5.208, 3.627], [8.117, 1.884, 7.719], [0.286, 0.118, 2.959], [2.921, 1.937, 8.7], [2.98, 0.25, 2.676], [2.019, 7.733, 3.85], [1.59, 4.412, 4.361], [7.175, 10.447, 7.926], [8.362, 7.904, 7.372], [1.271, 0.056, 6.994], [10.957, 3.02, 6.285], [6.235, 6.471, 4.59], [3.005, 7.929, 0.365], [4.717, 0.853, 4.576], [7.364, 9.788, 0.647], [6.88, 7.183, 0.312], [4.671, 9.504, 1.055], [7.999, 0.821, 10.055], [5.526, 8.151, 7.301], [9.828, 5.6, 1.175], [1.205, 10.153, 0.501], [3.742, 7.298, 8.524], [9.311, 8.161, 0.65], [7.172, 9.192, 5.24], [9.504, 0.114, 5.721], [4.946, 5.407, 10.926], [1.916, 5.955, 2.228], [9.499, 1.74, 2.965], [4.736, 7.278, 1.828], [10.182, 6.156, 7.083], [5.739, 2.174, 6.638], [1.427, 1.774, 0.74], [2.361, 1.901, 4.769], [0.228, 7.607, 2.347], [4.336, 9.962, 9.685], [6.415, 5.205, 2.158], [9.233, 2.917, 0.923], [7.672, 4.141, 6.709], [10.756, 8.754, 6.458], [0.913, 3.996, 0.167], [2.565, 10.301, 5.095], [0.606, 7.155, 10.767], [6.12, 3.335, 8.88], [1.725, 9.212, 9.063], [9.06, 10.33, 3.28], [9.215, 7.429, 4.884], [3.511, 10.219, 7.249], [5.551, 0.51, 0.003], [9.624, 4.503, 9.457], [5.752, 5.99, 8.338], [2.537, 3.568, 1.902], [2.411, 3.695, 7.108]], "Si": [[6.921, 3.0, 7.501], [5.815, 6.199, 1.084], [10.428, 7.041, 0.971], [7.775, 8.311, 1.13], [3.138, 0.642, 4.213], [7.15, 0.394, 0.39], [9.687, 7.518, 6.457], [5.862, 1.909, 4.985], [8.334, 0.48, 8.518], [2.536, 4.688, 3.122]]}}, "run_times": ["melt and quench on the learned potential PET-MAD-S 1.6 (with VASP's single points, to correct its pressure), 6 runs (96 to 99 atoms): 4,585 to 6,387 s each on 4 vCPUs (AMD EPYC, Intel Xeon).", "r²SCAN+rVV10 relaxation in VASP, 6 runs (96 to 99 atoms): 367 to 2,418 s each on 16 vCPUs (AMD EPYC).", "r²SCAN response to a field in VASP, 4 runs (96 to 99 atoms): 1,032 to 2,149 s each on 16 vCPUs (AMD EPYC).", "r²SCAN+rVV10 force constants in VASP, 4 runs (96 to 99 atoms): 614 to 734 s each on 16 vCPUs (AMD EPYC, Intel Xeon).", "r²SCAN+rVV10 elastic constants in VASP, 6 runs (96 to 99 atoms): 733 to 1,232 s each on 16 vCPUs (AMD EPYC, Intel Xeon).", "HSE06 levels in VASP, 4 runs (96 to 99 atoms): 104 to 177 s each on 16 vCPUs (AMD EPYC, Intel Xeon).", "r²SCAN optical spectrum in VASP, 4 runs (96 to 99 atoms): 428 to 690 s each on 16 vCPUs (AMD EPYC, Intel Xeon).", "r²SCAN response to a field in VASP (again, by damped steps, as the Born charges had missed their sum rule) (96 atoms): 2,005 s on 16 vCPUs (AMD EPYC)."]}